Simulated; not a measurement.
{"formula": "LuNiSi3", "space_group": "Cmmm", "property": "sound speeds, the Debye temperature, and rough estimates of the thermal conductivity", "method": {"name": "Christoffel's equation for sound, starting from the crystal as relaxed in rev-vdW-DF2", "program": "VASP 6.6.1", "run_in": "rev-vdW-DF2", "by_quantity": ["Debye temperature, longitudinal speed of sound, transverse speed of sound: rev-vdW-DF2, from the elastic constants"], "in_general": "The elastic constants, from strained cells in the ground state's own method, give the speeds and the Debye temperature. Cahill's model gives the conductivity of a glass, and Slack's formula a rough one for the crystal, with no scattering calculated and the anharmonicity guessed from Poisson's ratio. In our test on 51 measured crystals, with r²SCAN's elastic constants, Slack's was typically off by a factor of 2.6, either way. The ground state's own program gives the stresses. Our own scripts fit the elastic constants to them, and apply the published formulas."}, "caution": "Some of these results are doubtful; see the notes after them.", "structure": {"cell": {"a": 3.891, "b": 20.807, "c": 3.881}, "sites": [["Lu", "4i", 0, 0.1696, 0], ["Ni", "4j", 0, 0.3885, 0.5], ["Si", "4i", 0, 0.4435, 0], ["Si", "4j", 0, 0.0567, 0.5], ["Si", "4j", 0, 0.2818, 0.5]], "relaxed_in": "rev-vdW-DF2", "starting_structure": "a calculated one, made by putting other elements into a structure from the Materials Project or the Crystallography Open Database and relaxing it with the learned potential PET-OMat"}, "values": {"longitudinal_sound_speed_of_a_polycrystal_in_km/s": 5.99, "shear_sound_speed_of_a_polycrystal_in_km/s": 3.56, "Debye_mean_of_the_sound_speeds_in_km/s": 3.93, "highest_sound_speed_in_any_direction_in_km/s": 6.74, "lowest_sound_speed_in_any_direction_in_km/s": 3.37, "acoustic_impedance_of_a_polycrystal_in_MRayl": 40.3, "Debye_temperature_from_the_elastic_constants_in_K": 467, "least_lattice_thermal_conductivity_at_300_K_by_Cahill's_model_in_W/(m_K)": 1.01, "lattice_thermal_conductivity_at_300_K_by_Slack's_formula_in_W/(m_K)": null}, "notes_on_the_results": {"notes": ["Sound, from the elastic constants by VASP's rev-vdW-DF2: in a polycrystal 5.99 km/s lengthwise and 3.56 in shear, from a bulk modulus of 128 GPa, a shear modulus of 85.0 GPa and a density of 6.72 g/cm³. Its acoustic impedance is 40.3 MRayl.", "The three waves' speeds in km/s are 5.96, 3.67 and 3.37 along a; 6.74, 3.67 and 3.38 along b; 5.65, 3.38 and 3.37 along c. Over all directions they range from 3.37 to 6.74.", "Debye temperature: 467 K, from a mean speed of 3.93 km/s, which is over the single crystal's directions and weights the slowest waves most.", "Cahill's model gives 1.01 W/(m K) at 300 K for the conductivity that its lattice would have as a glass, which is roughly the least that it could have.", "In rev-vdW-DF2 it is a metal, whose electrons carry and scatter heat, so Slack's estimate is left out.", "A strain moves atoms by up to 0.07 Å, so a constant may depend on the strain's size."]}, "run_times": {"this_calculation": ["The learned potential PET-OMat, finite-difference Hessian to precondition DFT's relaxation, 7 runs (10 atoms): 11 to 12 s each on 4 vCPUs (AMD EPYC), summing to 83 s.", "VASP, rev-vdW-DF2 relaxation in a fixed cell for the elastic constants, 7 runs (10 atoms, 15×15×15 k-mesh): from 94 min (3 steps) to 5.0 h (4 steps) on 16 vCPUs, summing to 19 h.", "VASP, rev-vdW-DF2 single point for the elastic constants (10 atoms, 15×15×15 k-mesh): 2.3 h on 16 vCPUs (Intel Xeon).", "Together these used 348 vCPU-hours."]}}